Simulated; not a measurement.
{"formula": "C6H8CdN6O6", "space_group": "P2_1/c", "property": "Bader charges", "method": {"name": "r²SCAN+rVV10, with Bader's analysis of the density", "program": "our DFT code", "known_error": "In our tests on over 100 crystals, our DFT code's and VASP's mean charges of an element differed by 0.01 e in the median, and by about 0.3 e at most, in perchlorates, where our DFT code's match a calculation with all the electrons."}, "notes": ["Sites are numbered by element in the order of the structure's list, and are given only where an element's atoms differ by 0.05 e or more.", "A Bader charge is not an oxidation state: in a salt it's usually smaller, and in an alloy it also counts how the atoms share the space.", "Our own script averages the atoms' charges, and gives any maximum of the density on a bond between two like atoms of a non-metal or metalloid to those atoms.", "The remaining notes are on the crystal's structure and ground state.", "In a crystal of molecules, the gap in r²SCAN+rVV10 was typically 35 to 45% narrower than by G₀W₀ in our tests."], "structure": {"cell": {"a": 9.318, "b": 8.695, "c": 6.608, "beta": 90.76}, "sites": [["Cd", "2a", 0, 0, 0], ["C", "4e", 0.227, 0.2438, 0.5759], ["C", "4e", 0.2994, 0.1111, 0.1381], ["C", "4e", 0.3237, 0.6239, 0.7123], ["O", "4e", 0.0973, 0.594, 0.2055], ["O", "4e", 0.1039, 0.2425, 0.9949], ["O", "4e", 0.2888, 0.1182, 0.6086], ["N", "4e", 0.2274, 0.5249, 0.6409], ["N", "4e", 0.4339, 0.1005, 0.2031], ["N", "4e", 0.4467, 0.5495, 0.7489], ["H", "4e", 0.0249, 0.6335, 0.1101], ["H", "4e", 0.1606, 0.5199, 0.138], ["H", "4e", 0.3072, 0.745, 0.7379], ["H", "4e", 0.4558, 0.0924, 0.697]], "relaxed_in": "r²SCAN+rVV10", "starting_structure": "a measured one from the Crystallography Open Database"}, "values": {"mean_charges_e": {"Cd": 1.39, "C": 1.31, "O": -1.26, "N": -0.96, "H": 0.51}, "charges_of_unlike_sites_e": {"C1": 1.78, "C2": 1.05, "C3": 1.11, "N1": -1.3, "N2": -0.7, "N3": -0.87, "H1": 0.64, "H2": 0.64, "H3": 0.18, "H4": 0.57}, "mean_basin_volumes_Å3": {"Cd": 15.6, "C": 6.9, "O": 16.6, "N": 14.5, "H": 2.9}}, "ground_state": {"method": "r²SCAN+rVV10", "program": "our DFT code", "energy_above_hull_meV_per_atom": 141, "magnetic_order": "none"}, "notes_on_the_results": {"notes": ["The remaining notes are on the crystal's structure and ground state.", "Its volume ends 6% smaller than in the measured structure from which it began. The calculation leaves out thermal and zero-point expansion."]}, "run_times": {"this_property": ["Our DFT code, r²SCAN+rVV10 single point with Bader charges (54 atoms, 72 k-points): 17 s on 16 vCPUs (AMD EPYC)."]}}